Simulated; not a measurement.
{"material": "HfO2 with In on 6.25% of the cation sites and compensating vacancies on 1.56% of the O sites, as a (001) film at +2% biaxial strain", "wanted": "its permittivity, stiffness and piezoelectric constants", "series": ["HfO2 with 2 X on cation sites and 1 anion vacancy, in a cell of 32 formula units, as a (001) film at +2% strain: the element X changes", "Fluorite oxides with 2 In on cation sites and 1 anion vacancy, in a cell of 32 formula units, as a (001) film at +2% strain: the host changes", "HfO2 with 2 In on cation sites and 1 anion vacancy, in a cell of 32 formula units, as a (001) film: the strain changes"], "method": "Plane-wave PAW DFT in our DFT code, at 0 K, in a neutral periodic cell of 32 formula units, Hf30In2O63, with a smooth cutoff centred at 570 eV (510 in HSE06). Structures were searched with the learned potential PET-MAD, and relaxed on the forces of r²SCAN+rVV10. The cations are in one fixed quasi-random arrangement. Vacancies and guest anions are on the lowest sites that a search of each stress-free phase found. The search for the tetragonal phase leans against forms in which Hf and Zr lose their eighth bond, so such a form can lie lower. The film is a bulk cell with no surfaces, whose plane is held at this strain from the same composition's stress-free polar phase (positive is tensile). It can stretch and shear out of that plane. The other phases are clamped to that plane, each in the lowest of the orientations that fit it best. One that wasn't found may last in an orientation that fits less well. Values in r²SCAN, PBEsol and LDA are each relaxed again in that functional, on its own lattice. Gaps are between the last filled and the first empty level on four k-points that include Γ, after a search for lower electronic states, and HSE06's are on the r²SCAN+rVV10 structures. Optical permittivities and Born charges are by perturbation theory, on k-points that our DFT code refines. The ions' harmonic response, the stiffness and the Berry phases are by finite differences on the k-point (¼, ¼, ¼).", "definitions": "Permittivities are relative and at fixed strain, stiffnesses are at fixed field, and piezoelectric constants are the proper ones. All are those of one domain, with no part from moving walls, hopping defects or a change of phase. Axes 1, 2 and 3 are x, y and z, which lie along or near each cell's a, b and c. In the polar phase a is the long axis, and c points along the polarisation as counted from the fluorite structure. The tetragonal phase has a cell like the fluorite's, and its fourfold axis is that of its largest shift, which is usually a. d33f is along the normal of the film, with the plane across it clamped. A mean is a third of the trace. Stiffnesses are the slopes of the stress in the strained state, and C13 is that of σ3. The effective polar frequency is that at which one vibration with all the Born charges' strength would give the ions' part of the permittivity. The shifts are means along axis 3, for a field or a strain along it, and linearity is tested only there. Coordinations are Hoppe's effective ones.", "known_errors": ["Mean errors of r²SCAN+rVV10 against measurements at room temperature, with marks that were set beforehand: monoclinic and polar fluorites' static permittivity, 17% on 4 values (mark 25%); bulk yttria-stabilised zirconia's static permittivity, 21% on 4 values (mark 20%) and 44% on 1 change with doping, which misses; doped tetragonal and cubic films' static permittivity, 41% on 6 values (mark 25%), which misses; yttria-stabilised zirconia's optical permittivity, 9% on 1 value (mark 10%).", "For HfO2 and its alloys alone, the sizes were off by these amounts: static permittivity −31 to +145% (8 values).", "For ZrO2 and its alloys alone, the sizes were off by these amounts: static permittivity −11 to +27% (6 values); optical permittivity +9% (1 value).", "Laboratories differ by up to about half on these permittivities. Stiffnesses, piezoelectric constants, strained films and uncompensated vacancies weren't checked against measurements.", "Against denser k-meshes, in one or two doped cells, the semilocal permittivities, stiffnesses and e33 moved by 0.2% at most, and the shears' e by under 2%, but the one k-point splits tetragonal HfO2's two equal principal values by up to 6%.", "In 16 polar cells VASP, along our DFT code's patterns of shifts, differed on average by 2.9% in the ions' part of ε33, 3.7% in e33 and 0.6% in C33.", "In 3 doped hafnias, the standard deviation between two or three quasi-random arrangements was 0 to 2% in the monoclinic phase's mean static permittivity, 1 to 5% in the polar one's, 18 to 39% in the tetragonal one's and 7 to 43% in e33.", "In 5 doped zirconias, the standard deviation between two or three quasi-random arrangements was 0 to 1% in the monoclinic phase's mean static permittivity, 1 to 10% in the polar one's, 2 to 7% in the tetragonal one's and 3 to 32% in e33."], "phases": {"polar orthorhombic (Pca2₁)": {"mean_static_permittivity": {"r²SCAN+rVV10": 22.8, "r²SCAN": 23.9, "PBEsol": 24.4, "LDA": 22.7}, "static_permittivity_normal_to_the_film": {"r²SCAN+rVV10": 23.4, "r²SCAN": 24.7, "PBEsol": 24.6, "LDA": 22.7}, "static_permittivity_11_22_33": {"r²SCAN+rVV10": [19.6, 25.4, 23.4], "r²SCAN": [19.9, 27.1, 24.7], "PBEsol": [20.9, 27.6, 24.6], "LDA": [20.0, 25.5, 22.7]}, "mean_optical_permittivity": {"r²SCAN+rVV10": 4.68, "r²SCAN": 4.66, "PBEsol": 5.1, "LDA": 5.12}, "e33_C_per_m2": {"r²SCAN+rVV10": -1.79, "r²SCAN": -1.83, "PBEsol": -1.76, "LDA": -1.78}, "e31_C_per_m2": {"r²SCAN+rVV10": -2.63, "r²SCAN": -3.22, "PBEsol": -2.62, "LDA": -2.05}, "e32_C_per_m2": {"r²SCAN+rVV10": -1.54, "r²SCAN": -1.69, "PBEsol": -1.53, "LDA": -1.38}, "e15_C_per_m2": {"r²SCAN+rVV10": -0.44, "r²SCAN": -0.56, "PBEsol": -0.44, "LDA": -0.32}, "e24_C_per_m2": {"r²SCAN+rVV10": 0.44, "r²SCAN": 0.39, "PBEsol": 0.47, "LDA": 0.52}, "d33f_pm_per_V": {"r²SCAN+rVV10": -4.85, "r²SCAN": -4.97, "PBEsol": -5.0, "LDA": -4.88}, "C11_C22_C33_GPa": {"r²SCAN+rVV10": [271, 376, 369], "r²SCAN": [221, 368, 367], "PBEsol": [259, 356, 351], "LDA": [318, 380, 366]}, "C23_C13_C12_GPa": {"r²SCAN+rVV10": [115, 80, 88], "r²SCAN": [110, 63, 68], "PBEsol": [111, 80, 85], "LDA": [121, 102, 111]}, "C44_C55_C66_GPa": {"r²SCAN+rVV10": [86, 71, 104], "r²SCAN": [84, 61, 97], "PBEsol": [80, 66, 97], "LDA": [85, 78, 109]}, "gap_eV": {"r²SCAN+rVV10": 3.9, "r²SCAN": 3.97, "PBEsol": 3.45, "LDA": 3.44, "HSE06": 5.03}, "lattice_constants_A": {"r²SCAN+rVV10": [5.337, 5.129, 5.004], "r²SCAN": [5.353, 5.14, 5.022], "PBEsol": [5.335, 5.129, 5.002], "LDA": [5.287, 5.087, 4.952]}, "what_explains_them_in_r²SCAN+rVV10": {"angles_deg": [90.2, 89.9, 90.0], "volume_per_cation_site_A3": 34.24, "density_g_per_cm3": 9.99, "by_element": {"In": {"coordination": 6.1, "bond_A": 2.2, "bader_charge_e": 1.99, "mean_born_charge_e": 3.61, "shift_against_O_pm_per_MV_per_cm": 0.88, "shift_against_O_pm_per_percent_of_strain": -1.41}, "Hf": {"coordination": 6.6, "bond_A": 2.141, "bader_charge_e": 2.73, "mean_born_charge_e": 5.16, "shift_against_O_pm_per_MV_per_cm": 0.79, "shift_against_O_pm_per_percent_of_strain": -1.22}, "O": {"coordination": 3.4, "bond_A": 2.144, "bader_charge_e": -1.36, "mean_born_charge_e": -2.57}}, "mean_stress_in_the_plane_GPa": 8.5, "anions'_mean_polar_shift_A": 0.25, "vacancies'_and_guest_anions'_sites": [{"what": "anion vacancy", "bonded_sites": ["Hf", "Hf", "In"], "nearest_dopant_A": 2.2}], "effective_polar_frequency_per_cm": 285, "ions'_part_of_the_permittivity_33": {"linear": 18.8, "between fields of ±1 MV/cm": 18.8}, "with_the_ions_clamped": {"e33_C_per_m2": 0.53, "C33_GPa": 430}, "ions'_part_of_e33_C_per_m2": {"linear": -2.33, "between strains of ±0.5%": -2.33}}}, "tetragonal (P4₂/nmc)": {"not_found": "It distorted past our own limits for counting it as that phase. It ended 0.51 Å rms from the pure tetragonal phase, with 1 atom over 0.7 Å from its sites, and 19% of the way to the antipolar phase."}, "monoclinic (P2₁/c)": {"orientation": "It has its long axis (when stress-free) in the film's plane and its twofold axis in the film's plane.", "mean_static_permittivity": {"r²SCAN+rVV10": 17.0, "r²SCAN": 17.4, "PBEsol": 17.9, "LDA": 17.1}, "static_permittivity_normal_to_the_film": {"r²SCAN+rVV10": 19.2, "r²SCAN": 19.6, "PBEsol": 20.3, "LDA": 19.4}, "static_permittivity's_principal_values": {"r²SCAN+rVV10": [14.3, 17.4, 19.2], "r²SCAN": [14.6, 17.9, 19.7], "PBEsol": [15.1, 18.4, 20.4], "LDA": [14.4, 17.5, 19.4]}, "mean_optical_permittivity": {"r²SCAN+rVV10": 4.52, "r²SCAN": 4.5, "PBEsol": 4.9, "LDA": 4.92}, "gap_eV": {"r²SCAN+rVV10": 3.84, "r²SCAN": 3.91, "PBEsol": 3.37, "LDA": 3.35, "HSE06": 4.96}, "lattice_constants_A": {"r²SCAN+rVV10": [5.337, 5.129, 5.122], "r²SCAN": [5.353, 5.14, 5.135], "PBEsol": [5.335, 5.129, 5.123], "LDA": [5.287, 5.087, 5.079]}, "what_explains_them_in_r²SCAN+rVV10": {"angles_deg": [90.2, 99.5, 90.0], "volume_per_cation_site_A3": 34.56, "density_g_per_cm3": 9.898, "by_element": {"In": {"coordination": 6.0, "bond_A": 2.164, "bader_charge_e": 2.0, "mean_born_charge_e": 3.51, "shift_against_O_pm_per_MV_per_cm": 0.51}, "Hf": {"coordination": 6.6, "bond_A": 2.122, "bader_charge_e": 2.72, "mean_born_charge_e": 5.11, "shift_against_O_pm_per_MV_per_cm": 0.57}, "O": {"coordination": 3.4, "bond_A": 2.126, "bader_charge_e": -1.36, "mean_born_charge_e": -2.54}}, "mean_stress_in_the_plane_GPa": 0.0, "vacancies'_and_guest_anions'_sites": [{"what": "anion vacancy", "bonded_sites": ["Hf", "Hf", "In"], "nearest_dopant_A": 2.1}], "effective_polar_frequency_per_cm": 343, "ions'_part_of_the_permittivity_33": {"linear": 14.5, "between fields of ±1 MV/cm": 14.5}}}}, "changes": {"from": "HfO2 with In on 6.25% of the cation sites and compensating vacancies on 1.56% of the O sites, as a (001) film at 0% biaxial strain", "the polar phase's static permittivity normal to the film": {"r²SCAN+rVV10": 1.9, "r²SCAN": 2.5, "PBEsol": 2.0, "LDA": 1.4, "methods_agree_on_the_sign": "yes"}, "the polar phase's e33, in C/m²": {"r²SCAN+rVV10": -0.6, "r²SCAN": -0.74, "PBEsol": -0.62, "LDA": -0.52, "methods_agree_on_the_sign": "yes"}, "the polar phase's d33 with its plane clamped, in pm/V": {"r²SCAN+rVV10": -1.93, "r²SCAN": -2.29, "PBEsol": -2.04, "LDA": -1.75, "methods_agree_on_the_sign": "yes"}}, "r²SCAN+rVV10_structure_of_the_polar_phase": {"cell_A": [[10.673, 0.0, 0.0], [0.0, 10.258, 0.0], [0.015, -0.035, 10.009]], "fractional_positions": {"In": "0.9892 0.9873 0.0150; 0.7664 0.4979 0.7450", "Hf": "0.9833 0.9922 0.5022; 0.0157 0.7601 0.7512; 0.0170 0.7573 0.2503; 0.9834 0.4934 0.0009; 0.9836 0.4980 0.4933; 0.0270 0.2804 0.7410; 0.0137 0.2570 0.2502; 0.7475 0.9828 0.7433; 0.7646 0.9915 0.2489; 0.7345 0.7577 0.9984; 0.7321 0.7548 0.4949; 0.7654 0.4914 0.2489; 0.7376 0.2578 0.0000; 0.7369 0.2586 0.5033; 0.4833 0.9932 0.0015; 0.4811 0.9915 0.4994; 0.5128 0.7540 0.7493; 0.5154 0.7560 0.2476; 0.4862 0.4879 0.0031; 0.4848 0.4902 0.5007; 0.5168 0.2577 0.7515; 0.5177 0.2563 0.2515; 0.2637 0.9919 0.7535; 0.2659 0.9911 0.2514; 0.2358 0.7555 0.0002; 0.2333 0.7576 0.5024; 0.2711 0.4951 0.7530; 0.2663 0.4916 0.2507; 0.2326 0.2570 0.0019; 0.2354 0.2551 0.4974", "O": "0.8608 0.8832 0.8743; 0.8832 0.8575 0.6270; 0.8612 0.8613 0.3780; 0.8823 0.8471 0.1294; 0.9343 0.5969 0.8271; 0.8191 0.5942 0.5561; 0.9338 0.5904 0.3149; 0.8149 0.5888 0.0674; 0.8799 0.3365 0.8746; 0.8924 0.3630 0.6187; 0.8609 0.3575 0.3733; 0.8867 0.3612 0.1261; 0.8261 0.0985 0.5926; 0.9309 0.0930 0.3281; 0.8190 0.0960 0.0777; 0.6058 0.8927 0.8724; 0.6302 0.8886 0.6203; 0.6095 0.8914 0.3725; 0.6370 0.8923 0.1223; 0.6836 0.6706 0.8177; 0.5664 0.6562 0.5707; 0.6827 0.6594 0.3172; 0.5689 0.6574 0.0698; 0.6117 0.3848 0.8804; 0.6359 0.3873 0.6263; 0.6134 0.3906 0.3771; 0.6370 0.3907 0.1279; 0.6887 0.1520 0.8269; 0.5720 0.1512 0.5779; 0.6821 0.1550 0.3288; 0.5691 0.1564 0.0758; 0.3613 0.8579 0.8761; 0.3837 0.8586 0.6264; 0.3607 0.8573 0.3760; 0.3894 0.8587 0.1258; 0.4352 0.5890 0.8244; 0.3189 0.5924 0.5735; 0.4337 0.5902 0.3212; 0.3190 0.5906 0.0729; 0.3636 0.3560 0.8767; 0.3887 0.3569 0.6270; 0.3626 0.3581 0.3767; 0.3877 0.3559 0.1275; 0.4281 0.0941 0.8247; 0.3171 0.0925 0.5747; 0.4309 0.0930 0.3246; 0.3162 0.0912 0.0730; 0.1132 0.8924 0.8775; 0.1349 0.8942 0.6275; 0.1114 0.8912 0.3786; 0.1438 0.8833 0.1324; 0.1854 0.6622 0.8190; 0.0669 0.6605 0.5733; 0.1820 0.6549 0.3263; 0.0693 0.6562 0.0725; 0.1215 0.4026 0.8744; 0.1407 0.3954 0.6247; 0.1122 0.3895 0.3754; 0.1378 0.3918 0.1258; 0.1660 0.1556 0.8250; 0.0690 0.1588 0.5754; 0.1815 0.1560 0.3239; 0.0691 0.1627 0.0752"}}, "run_times": ["one phase's search with PET-MAD, and its r²SCAN+rVV10 relaxations in our DFT code, 3 runs (95 atoms): 784 to 1,295 s each on 4 vCPUs (AMD EPYC).", "one phase's search with PET-MAD, and its r²SCAN+rVV10 relaxations in our DFT code, 3 runs (95 atoms): 725 to 2,362 s each on 8 vCPUs (AMD EPYC).", "one phase's r²SCAN+rVV10 relaxations in our DFT code as a clamped film, with starts and steps from PET-MAD, 3 runs (95 atoms): 157 to 313 s each on 8 vCPUs (AMD EPYC, Intel Xeon).", "r²SCAN+rVV10 relaxations and responses to fields and strains, for 2 phases, in our DFT code (95 atoms): 154 s on one H100.", "the phases relaxed again in r²SCAN, in our DFT code, with steps from PET-MAD (95 atoms): 355 s on 8 vCPUs (Intel Xeon).", "r²SCAN relaxations and responses to fields and strains, for 2 phases, in our DFT code (95 atoms): 1,878 s on 16 vCPUs (AMD EPYC).", "the phases relaxed again in PBEsol, in our DFT code, with steps from PET-MAD (95 atoms): 131 s on 8 vCPUs (Intel Xeon).", "PBEsol relaxations and responses to fields and strains, for 2 phases, in our DFT code (95 atoms): 1,272 s on 16 vCPUs (AMD EPYC).", "the phases relaxed again in LDA, in our DFT code, with steps from PET-MAD (95 atoms): 350 s on 8 vCPUs (Intel Xeon).", "LDA relaxations and responses to fields and strains, for 2 phases, in our DFT code (95 atoms): 981 s on 16 vCPUs (AMD EPYC).", "HSE06 single points in our DFT code, with a search for lower electronic states (95 atoms): 856 s on 16 vCPUs (AMD EPYC)."]}